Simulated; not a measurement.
{"formula": "Cs3PaS8", "space_group": "I-42m", "property": "electric field gradients and quadrupole couplings", "method": {"name": "r²SCAN+rVV10", "program": "dft", "known_error": "In our tests on 74 crystals, 83 quadrupole couplings of various elements lay typically 10% from the measured ones, and within 25% four times in five, though small ones can be far off."}, "notes": ["The gradients are for atoms at rest. Vzz is the tensor's principal value of largest size. A coupling is the size of eQVzz/h, for the isotope's tabulated quadrupole moment Q (Stone, IAEA, INDC(NDS)-0833, 2021). A site's number counts its element's sites in the structure's order. The gradients are calculated with harder PAW data than usual, which can change the gradients at elements other than Pa by about a tenth.", "Spin–orbit coupling is left out, which can move the gradients at and beside Pa. In our tests it moved some heavy elements' by next to nothing, and Bi's in Bi₂Se₃ by over half.", "The remaining notes are on the crystal's structure and ground state.", "Few compounds of Pa have been made, so a missing competing phase is likelier than usual.", "The gap in r²SCAN+rVV10 is typically 20 to 30% too narrow, by our tests.", "With spin–orbit coupling a gap in r²SCAN+rVV10 is usually too narrow, so it needn't be nearer the real one than the gap without."], "structure": {"cell": {"a": 8.846, "c": 9.708}, "sites": [["Cs", "2a", 0, 0, 0], ["Cs", "4d", 0, 0.5, 0.25], ["Pa", "2b", 0, 0, 0.5], ["S", "8i", 0.1393, 0.1393, 0.2899], ["S", "8i", 0.2171, 0.2171, 0.4802]], "relaxed_in": "r²SCAN+rVV10", "starting_structure": "a guess, made by putting other elements into another crystal's structure, and relaxing or resizing it with learned potentials"}, "values": {"sites": {"Cs1": {"Vzz_1e21_V_per_m2": 4.11, "asymmetry": 0.0, "isotope": "133Cs", "quadrupole_coupling_size_MHz": 0.34, "highest_NQR_line_MHz": 0.073}, "Cs2": {"Vzz_1e21_V_per_m2": 8.46, "asymmetry": 0.0, "isotope": "133Cs", "quadrupole_coupling_size_MHz": 0.701, "highest_NQR_line_MHz": 0.15}, "Pa": {"Vzz_1e21_V_per_m2": -27.8, "asymmetry": 0.0, "Vzz_axis": "along c"}, "S1": {"Vzz_1e21_V_per_m2": 24.3, "asymmetry": 0.19, "isotope": "33S", "quadrupole_coupling_size_MHz": 40.8, "highest_NQR_line_MHz": 20.5}, "S2": {"Vzz_1e21_V_per_m2": 25.7, "asymmetry": 0.18, "isotope": "33S", "quadrupole_coupling_size_MHz": 43.1, "highest_NQR_line_MHz": 21.7}}}, "ground_state": {"method": "r²SCAN+rVV10", "program": "dft", "energy_above_hull_meV_per_atom": 0, "magnetic_order": "none"}, "run_times": {"this_property": ["r²SCAN+rVV10 single point with electric field gradients (12 atoms, 5×5×5 k-mesh, 800 eV cutoff): 29 s on 16 vCPUs (Intel Xeon)."]}}